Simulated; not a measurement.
{"formula": "SrMo2(PO4)3", "space_group": "P-1", "property": "relaxed structure and formation energy", "method": {"name": "r²SCAN+U (U = 2.7 eV on Mo)", "program": "dft", "known_error": "On oxides and halides with a U in our tests, it missed measured formation enthalpies by 0.03 eV per atom and volumes by 1% on average."}, "notes": ["A learned potential took the relaxation's first steps, and DFT finished it. No distortion of lower symmetry was looked for, except any that an order of spins or orbitals brings, so the crystal may be unstable against one.", "The hull is built from a list of measured and predicted phases of these elements, in the same method. Most of those were relaxed by a learned potential and then loosely by DFT, which in a few left the potential's cell as it was.", "The energies of the metals with a U, and of O₂, F₂ and Cl₂, each have a shift that is fitted to measured formation enthalpies.", "A label such as Sr1 counts that element's sites, in the structure's order.", "Our list of phases has no other structure of this formula, so none was compared.", "Its gap is called direct or indirect in the zone of the magnetic cell, which is twice as large as the crystal's primitive cell and folds its bands.", "The gap in r²SCAN+U may be too narrow, but a U on Mo or W can also open a gap in a crystal that is really a metal.", "r²SCAN+U can choose the wrong magnetic order, or give one to a crystal that really has none.", "With a U, an order of the d orbitals can distort a crystal far more than it really does."], "caution": "Some of these results are doubtful; see the notes after them.", "structure": {"cell": {"a": 8.557, "b": 8.592, "c": 9.139, "alpha": 62.18, "beta": 89.88, "gamma": 60.35}, "sites": [["Sr", "1a", 0, 0, 0], ["Sr", "1f", 0.5, 0, 0.5], ["Mo", "2i", 0.1464, 0.707, 0.4434], ["Mo", "2i", 0.3533, 0.2959, 0.0562], ["P", "2i", 0.039, 0.5021, 0.2518], ["P", "2i", 0.2465, 0.7913, 0.7523], ["P", "2i", 0.459, 0.7874, 0.2511], ["O", "2i", 0.005, 0.383, 0.4235], ["O", "2i", 0.1022, 0.0034, 0.7353], ["O", "2i", 0.1036, 0.6325, 0.2716], ["O", "2i", 0.1346, 0.3386, 0.9045], ["O", "2i", 0.186, 0.8081, 0.5839], ["O", "2i", 0.2018, 0.326, 0.2377], ["O", "2i", 0.2454, 0.6207, 0.9123], ["O", "2i", 0.262, 0.8337, 0.2729], ["O", "2i", 0.3893, 0.4149, 0.5839], ["O", "2i", 0.4381, 0.7639, 0.7594], ["O", "2i", 0.4634, 0.7782, 0.0891], ["O", "2i", 0.4685, 0.9677, 0.2367]], "relaxed_in": "r²SCAN+U (U = 2.7 eV on Mo)", "before_relaxation": {"source": "a calculated one from the Materials Cloud three-dimensional crystals database, as copied in the data set Massive Atomic Diversity", "space_group": "R-3c", "cell": {"a": 8.71, "c": 22.808}, "sites": [["Sr", "6b", 0, 0, 0], ["Mo", "12c", 0, 0, 0.1463], ["P", "18e", 0.2877, 0, 0.25], ["O", "36f", 0.0242, 0.1911, 0.9125], ["O", "36f", 0.0258, 0.2064, 0.1938]]}}, "values": {"formation_energy_eV_per_atom": -2.562, "energy_above_hull_meV_per_atom": 0, "band_gap_eV": 1.39, "gap_is_direct": true, "least_direct_gap_eV": 1.39, "density_g_per_cm3": 3.8, "volume_Å3_per_atom": 13.69, "magnetic_order": "antiferromagnetic", "kind_of_order_is_decided_in_this_method": false, "net_moment_μB_per_formula_unit": 0.0, "dimensions_of_bonding": 3, "is_polar": false, "nearest_neighbours_Å": {"P–O": 1.51, "Mo–O": 1.96, "Sr–O": 2.56}, "neighbours": {"Sr1": "12 O (6 at 2.56 to 2.62 and 6 at 3.33 to 3.39 Å)", "Sr2": "6 O (2 at 2.57, 2 at 2.58 and 2 at 2.61 Å)", "Mo1": "6 O at 1.96 to 2.09 Å [MoO₆ octahedron, angles 81 to 95°]", "Mo2": "6 O (3 at 2.10, 1 at 2.13 and 2 at 2.14 Å) [MoO₆ octahedron, angles 81 to 95°]", "P1, P2 and P3": "4 O at 1.51 to 1.57 Å", "O1, O5 and O9": "1 P at 1.52 to 1.54 Å and 1 Mo at 1.96 to 2.03 Å (P–O–Mo 152 to 156°)", "O2, O3, O6, O8, O10 and O12": "1 P at 1.53 to 1.57 Å, 1 Mo at 2.02 to 2.14 Å (P–O–Mo 135 to 141°) and 1 Sr at 2.56 to 2.62 Å", "O4, O7 and O11": "1 P at 1.51 to 1.52 Å, 1 Mo at 2.10 Å (P–O–Mo 141 to 145°) and 1 Sr at 3.33 to 3.39 Å"}, "shortest_distances_of_other_pairs_Å": {"Sr–Mo": 3.42, "Sr–P": 3.58}, "lowest_mixture_of_other_formulas": [{"formula": "MoPO4", "space_group": "Cmcm", "share_of_atoms": 0.5, "formation_energy_eV_per_atom": -2.339, "structure_is_by_analogy": true}, {"formula": "Sr2P2O7", "space_group": "Pnma", "share_of_atoms": 0.306, "formation_energy_eV_per_atom": -3.117, "structure_is_from": "the Materials Project"}, {"formula": "MoO(PO4)", "space_group": "P4/n", "share_of_atoms": 0.194, "formation_energy_eV_per_atom": -2.251, "structure_is_from": "the Materials Project"}], "energy_above_that_mixture_meV_per_atom": -3}, "notes_on_the_results": {"notes": ["The crystal's relaxation began in space group R-3c with 36 atoms in the primitive cell, and didn't keep that symmetry.", "The formation energy is relative to fcc Sr (ferromagnetic in r²SCAN+U, unlike the real metal; the moments lower it by about 8 meV per atom), Mo's fitted energy, black P (measured enthalpies start from red P or else from white P, which lies higher) and O₂'s fitted energy.", "The magnetic order is undecided, since the lowest states are too close to rank with confidence.", "Against the structure on which the magnetic orders were first compared, the lowest one's relaxation strains the crystal by up to 1.7% and shifts atoms by up to 0.31 Å.", "Occupations of the d shells' natural orbitals, out of 1 for each spin, with U = 2.7 eV on Mo: Mo2, majority 0.98 × 3, 0.26 × 2 and minority 0.23 × 2, 0.08 × 3; Mo1, majority 0.98, 0.97, 0.34, 0.31, 0.27 and minority 0.30, 0.29, 0.20, 0.15, 0.14.", "The electrons with a U may settle in several states, and this is the lowest that a search found in this cell. The orbitals with a U have less symmetry than the starting structure, and the atoms were free to follow."]}, "run_times": {"relaxation_and_ground_state": ["The learned potential PET-MAD, first guess at the structure, which DFT may not use (36 atoms): 22 s on 4 vCPUs (AMD EPYC).", "r²SCAN+U single point, 3 runs (36 atoms, 25 k-points, spin-polarised): 47 s to 3.4 min each on 4 vCPUs (Intel Xeon), summing to 5.4 min.", "r²SCAN+U single point, 65 runs: from 22 s (72 atoms, 12 k-points, spin-polarised, light settings) to 11 min (72 atoms, 48 k-points, spin-polarised) on 16 vCPUs, summing to 98 min.", "r²SCAN+U single point, 2 runs (72 atoms, 108 k-points, spin-polarised): 3.6 to 5.9 min each on 32 vCPUs (Intel Xeon).", "r²SCAN+U search for the lowest filling of the orbitals, 2 runs (36 atoms, 9 k-points, spin-polarised, light settings): 6.2 to 17 min each on 4 vCPUs.", "r²SCAN+U search for the lowest filling of the orbitals, 2 runs (spin-polarised, light settings): 21 s (72 atoms, 4 k-points) and 2.1 min (36 atoms, 8 k-points) on 16 vCPUs.", "r²SCAN+U relaxation, 12 runs (spin-polarised): from 2.1 min (36 atoms, 96 k-points, 2 steps) to 2.4 h (72 atoms, 50 k-points, 29 steps) on 16 vCPUs, summing to 5.6 h.", "r²SCAN+U relaxation, 4 runs (72 atoms, 108 k-points, spin-polarised): from 14 min (3 steps) to 39 min (6 steps) on 32 vCPUs, summing to 1.8 h.", "r²SCAN+U single point with band energies, 2 runs (72 atoms, 108 k-points, spin-polarised): 4.7 min (bands at 55 k-points) and 7.6 min (bands at 7 k-points) on 32 vCPUs.", "Together these used 188 vCPU-hours."]}}